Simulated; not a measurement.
{"formula": "Y4Ir3Ga", "space_group": "Pmm2", "property": "plasma frequency and Fermi velocity", "method": {"name": "r²SCAN", "program": "The DFT code and BoltzTraP2 26.3.1", "known_error": "In our tests on 28 metals, its plasma frequencies missed the measured ones by 13% in the median and were mostly too high, most of all in the magnets Fe and FeSn, at 1.7 and 2.6 times the measured."}, "notes": ["BoltzTraP2 interpolated the bands from 540 irreducible k-points. The sums over the Fermi surface are at 300 K, without spin–orbit coupling. The plasma frequency is Drude's, unscreened. All electrons are taken to have one mean free path λ, which isn't calculated. Correlations that make electrons heavier are left out."], "structure": {"cell": {"a": 3.921, "b": 4.241, "c": 10.588}, "sites": [["Y", "1a", 0, 0, 0], ["Y", "1b", 0, 0.5, 0.2988], ["Y", "1c", 0.5, 0, 0.5048], ["Y", "1d", 0.5, 0.5, 0.7801], ["Ir", "1a", 0, 0, 0.7295], ["Ir", "1b", 0, 0.5, 0.5677], ["Ir", "1c", 0.5, 0, 0.2133], ["Ga", "1d", 0.5, 0.5, 0.0802]], "relaxed_in": "r²SCAN", "starting_structure": "a calculated one from the Alexandria database"}, "values": {"plasma_frequency_eV": 2.68, "rms_fermi_velocity_1e5_m_per_s": 3.17, "resistivity_times_mean_free_path_1e-16_ohm_m2": 24.2, "lowest_plasma_frequency_eV": 1.56, "highest_plasma_frequency_eV": 3.17, "resistivity_times_mean_free_path_along_best_axis_1e-16_ohm_m2": 17.1, "resistivity_times_mean_free_path_along_worst_axis_1e-16_ohm_m2": 60.0}, "ground_state": {"method": "r²SCAN", "program": "dft", "energy_above_hull_meV_per_atom": 68, "magnetic_order": "none"}, "notes_on_the_results": {"notes": ["The plasma frequency is 3.17 eV along a, 3.00 along b and 1.56 along c, with a root mean square of 2.68. On their own k-mesh, these sums have 0.60 states per eV and atom at the Fermi level.", "The resistivity times λ is 17.1 × 10⁻¹⁶ Ω m² along a, 20.6 along b and 60.0 along c, with a harmonic mean of 24.2."]}, "run_times": {"this_property": ["r²SCAN single point with band energies (8 atoms, 270 k-points, bands at 90 k-points): 26 s on 4 vCPUs (AMD EPYC).", "r²SCAN single point with band energies, 4 runs (8 atoms, 270 k-points): from 12 s (bands at 540 k-points) to 23 s (bands at 320 k-points) on 16 vCPUs (AMD EPYC), summing to 66 s.", "BoltzTraP2, band interpolation and Boltzmann transport, 3 runs (8 atoms, 5 bands): from 4 s (90 irreducible k-points) to 5 s (216 irreducible k-points) on 4 vCPUs (Intel Xeon), summing to 13 s.", "Together these used 20 vCPU-minutes."]}}